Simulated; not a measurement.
{"formula": "CsCuS4", "space_group": "P2_12_12_1", "property": "point defect", "of": {"defect": "F on S's site", "site": ["S", "4a", 0.1818, 0.9007, 0.0963]}, "method": {"name": "r²SCAN+rVV10 supercell at one k-point, searched from several starting structures in PBEsol, corrected for its size, and set against HSE06's band edges", "program": "VASP 6.6.1, with our DFT code for the band edges and the permittivity, and pydefect 0.10.1 for the correction"}, "notes": ["Charges from +1 to −1 were calculated, in a supercell of 48 atoms whose images lie 10.2 Å apart. There, at one mean-value k-point, away from Γ, VASP relaxed 13 defect structures with PBEsol, and then, with r²SCAN+rVV10, the best at each charge that the defect held. A relaxation stops, often at its first step in the second functional, once it is predicted to gain under 4 meV more in the first or 8 meV in the second, and that gain is counted. One that runs out of steps may have up to 50 meV left. The size correction (after Kumagai and Oba) uses a static permittivity of 5.4 to 8.6 by axis. Of three sites it is on the one that is lowest at a charge of +1, by 0.29 and 1.06 eV in PBEsol. Its other charges were started only there, and on another site its levels may differ. Of the four sites that S has, only three were calculated.", "The remaining notes are on the crystal's structure and ground state.", "r²SCAN+rVV10 puts Cu's and Ag's filled d levels too high, so such a compound's gap is typically 0.6 to 1.1 eV too narrow, and can close."], "caution": "Some of these results are doubtful; see the notes after them.", "structure": {"cell": {"a": 5.208, "b": 8.713, "c": 13.472}, "sites": [["Cs", "4a", 0.1633, 0.0713, 0.3353], ["Cu", "4a", 0.0338, 0.1423, 0.0623], ["S", "4a", 0.0682, 0.568, 0.9239], ["S", "4a", 0.1212, 0.706, 0.5926], ["S", "4a", 0.1506, 0.3597, 0.8486], ["S", "4a", 0.1818, 0.9007, 0.0963]], "relaxed_in": "r²SCAN+rVV10", "starting_structure": "a measured one from the Crystallography Open Database"}, "values": {"host_band_gap_eV": 2.85, "stable_charges": [1, 0, -1], "transition_levels": [{"charges": "+1/0", "above_valence_band_eV": 0.55, "below_conduction_band_eV": 2.3}, {"charges": "0/-1", "above_valence_band_eV": 1.36, "below_conduction_band_eV": 1.49}], "formation_energy_with_fermi_level_at_valence_band_top_eV": {"+1": 0.75, "0": 1.3, "-1": 2.66}, "formation_energy_with_fermi_level_in_mid_gap_eV": 1.24, "growth_for_these_energies": {"favours_the_defect": "most", "chemical_potentials_from_elements_at_0_K_eV": {"F": -3.25, "S": -0.05}, "in_equilibrium_with": ["solid Cs₂S₅ from the Materials Project", "solid CuS₂ from the Materials Project", "solid CsCu₃S₃ from Alexandria", "solid CsF from the Materials Project"]}, "unpaired_electrons": {"+1": 0, "0": 1, "-1": 0}, "capture_of_a_carrier": {"charge_before": 0, "captures": "electron", "zero_phonon_line_eV": 1.48, "relaxation_energy_eV": 0.28, "mean_phonon_energy_meV": 27, "huang_rhys_factor": null, "classical_barrier_to_nonradiative_capture_eV": 1.27, "emission_peak_if_radiative_eV": 1.2, "emission_width_at_300_K_eV": 0.3}}, "ground_state": {"method": "r²SCAN+rVV10", "program": "our DFT code", "energy_above_hull_meV_per_atom": 5, "magnetic_order": "none"}, "notes_on_the_results": {"notes": ["Aligned by the mean electrostatic potential, HSE06's valence-band top lies 0.55 eV below r²SCAN+rVV10's, and its conduction-band bottom 0.31 eV above r²SCAN+rVV10's, whose gap is 1.99 eV with the supercell's settings. Unless it is said below, a deep level stays put while those edges move, so its depth changes by that edge's shift.", "At a charge of +1, it has 1 Cu at 1.96 Å, where S had 1 S at 2.05 Å and 1 Cu at 2.29 Å (of which 1 S is now 2.88 Å away), and lies 0.7 Å off the site, and one S atom has moved 0.8 Å away from the defect's site. At a charge of 0, with one unpaired electron and 65% of the atoms' spin on two Cu and two S, it has 1 Cu at 2.00 Å, where S had 1 S at 2.05 Å and 1 Cu at 2.29 Å (of which 1 S is now 3.10 Å away), and lies 0.6 Å off the site, and 2 S atoms have moved 1.0 to 1.3 Å off their sites. At a charge of −1, it has 1 Cu at 2.03 Å, where S had 1 S at 2.05 Å and 1 Cu at 2.29 Å (of which 1 S is now 3.06 Å away), and lies 1.0 Å off the site, and one S atom has moved 1.1 Å off its site.", "These energies put the crystal 5 meV per atom above its competing phases of other formulas, which is within the functional's error, so it is taken as level with them, which narrows the chemical potentials' range or fixes them.", "At a charge of 0 the defect can capture an electron from the conduction-band bottom, which frees 1.48 eV. The atoms then move, by 12.6 amu^½ Å in mass-weighted distance, and give 0.28 eV to phonons, so the emission peaks at 1.20 eV. Of that relaxation, 0.07 eV is the correction for the cell's size, mostly for the ions' polarisation beyond it. The motion and its forces are only those within the cell. By the forces that set off that motion, the phonons' mean energy is 27 meV, and so the Huang–Rhys factor is 11. That makes the band 0.21 eV wide at half its height in the cold, and 0.30 eV at 300 K. The two states' parabolas cross 1.3 eV up, which is the classical barrier to capture without light. Any error in HSE06's gap passes into these energies. Stiff modes rule the phonons' mean energy, and far softer ones the atoms' motion, so that Huang–Rhys factor can't be trusted. The electron is taken from its band's edge, though by this method it first traps itself in this crystal, by 0.94 eV, which would lower the zero-phonon line by as much. In our tests in GaN, this method's emission peaks were 0.15 to 0.9 eV too low.", "F₂ is taken as no richer than at 1000 K and 1 bar, and all else is at 0 K. With the Fermi level less than 0.19 eV below the conduction-band bottom its energy is below zero, so it would form until it had pushed the Fermi level back.", "The level (+1/0) lies inside r²SCAN's own valence band, and would leave the gap if it moved with that edge to HSE06's. Only the nearest neighbours are listed, so longer bonds may be left out. HSE06 often makes so wide a gap too narrow, by a few tenths of an eV or, in the widest, by over 2 eV, so levels may lie further from one edge or both than is given, and one just inside the true gap may be missed. The edges' error also passes into the formation energies of charged states, and of those with a shallow or localised carrier."], "on_the_method": {"known_error": "Twenty donors' levels were 0.15 eV from measured ones on average, but the seven deeper than 0.1 eV were 0.4 off and the worst 1.4; formation energies were 0.5 eV off for Schottky and Frenkel pairs, nearly all in halides, and a like calculation of neutral oxygen vacancies was 0.8 eV off."}}, "run_times": {"this_property": ["Our DFT code, r²SCAN single point (24 atoms, 16 k-points): 16 s on 4 vCPUs (AMD EPYC).", "Our DFT code, r²SCAN single point (24 atoms, 60 k-points): 18 s on 16 vCPUs (AMD EPYC).", "Our DFT code, r²SCAN single point with band energies, 3 runs (24 atoms, 16 k-points): from 12 s (bands at 19 k-points) to 35 s (bands at 48 k-points) on 16 vCPUs (AMD EPYC), summing to 64 s.", "Our DFT code, HSE06 single point with band energies (24 atoms, 20 k-points, bands at 3 k-points): 5.0 min on 32 vCPUs (Intel Xeon).", "Our DFT code, r²SCAN single point with band energies (24 atoms, 54 k-points, bands at 4 k-points): 11 s on 16 vCPUs (AMD EPYC).", "Our DFT code, r²SCAN DFPT Γ-point phonons, permittivity and Born charges with their ground state (24 atoms, 30 k-points, further k-points of its own for the field's response): 2.4 min on 16 vCPUs (AMD EPYC).", "pydefect, finite-size charge corrections, 14 runs: 2 to 4 s each on 4 vCPUs, summing to 37 s.", "Its runs, timed or not, include those on the perfect crystal, and any on an element, but not those behind its hull of competing phases."]}}